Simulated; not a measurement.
{"formula": "Na3MnRh3S8", "space_group": "R-3m", "property": "magnetic ordering temperature, exchange couplings and magnons", "method": {"name": "r²SCAN fit to collinear orders' energies, with a classical Monte Carlo", "program": "The DFT code and UppASD 6.0.2", "known_error": "On insulators in our tests, it came within a quarter of the measured ordering temperature for 8 of 17, and was mostly too high."}, "notes": ["These values belong to the calculated collinear order, which may well not be the real one, and another order would have others.", "The couplings are from the energies of collinear orders, with the relaxed crystal held. 6 runs were made, in cells of up to 30 atoms. The k-meshes have 32 to 36 points.", "The model leaves out anisotropy, which can hold a collinear order against a small gain.", "The Curie–Weiss temperature is much rougher than an ordering temperature, and can have the wrong sign where couplings compete.", "A coupling's neighbours are the number of such pairs that an atom of its first site has, on average.", "With the same couplings, quantum spins S would have mean-field and Curie–Weiss temperatures (S + 1)/S times as large as these classical ones.", "For Cr, Mn, Fe and Ni, r²SCAN's couplings are about 1.2 to 2.2 times too strong (judging by Alaei et al., arXiv:2504.15764). Classical spins order too low, which partly hides that in the temperature.", "The remaining notes are on the crystal's structure and ground state.", "r²SCAN can choose the wrong magnetic order, or give one to a crystal that really has none."], "caution": "Some of these results are doubtful; see the notes after them.", "structure": {"cell": {"a": 7.082, "c": 19.375}, "sites": [["Na", "9d", 0.5, 0, 0.5], ["Mn", "3a", 0, 0, 0], ["Rh", "9e", 0.5, 0, 0], ["S", "6c", 0, 0, 0.2702], ["S", "18h", 0.1656, 0.8344, 0.0638]], "relaxed_in": "r²SCAN", "starting_structure": "a calculated one from the Alexandria database"}, "values": {"neel_temperature_K": null, "mean_field_temperature_K": null, "curie_weiss_temperature_K": -73, "model_keeps_the_order": false, "magnon_bandwidth_meV": null, "mean_spins_with_what_they_induce_μB": {"Mn": 3.0}, "chief_couplings": [{"pair": "Mn–Mn", "distance_Å": 7.08, "neighbours": 6, "spins": "67% opposed", "J_meV": -2.83}, {"pair": "Mn–Mn", "distance_Å": 7.64, "neighbours": 6, "spins": "67% opposed", "J_meV": -0.31}]}, "ground_state": {"method": "r²SCAN", "program": "dft", "energy_above_hull_meV_per_atom": 13, "magnetic_order": "antiferromagnetic"}, "notes_on_the_results": {"notes": ["They are fitted to E = −Σ J e·e over pairs of unit vectors, so a positive J favours parallel spins. There are 2 couplings, out to 7.6 Å, which take in those of longer bonds. The fit misses the energies by 0.23 meV per spin, where those energies span 13 meV per spin. So large a misfit could hide weak couplings that matter, so the results are rough.", "All of one atom's couplings add up to: Mn +6.28 meV. In such a sum each counts as positive where it favours this order. In the model, parallel spins lie 13 meV per spin above this order, with the structure held.", "Cooled in UppASD, the model ends in a spiral or canted state, 1.1 meV per spin below this order. That gain is 26.3% of the cooled state's energy. In that state the Mn–Mn pairs at 7.08 Å that are parallel in this order have a mean cosine of −0.38, and the Mn–Mn pairs at 7.08 Å that are opposed in this order have a mean cosine of −0.56.", "In a classical Monte Carlo (UppASD) the cooled state orders at 9.6 K, against 33 K in mean field. Since that state isn't the collinear order that was calculated, neither of its temperatures is given as a value. In two directions or three the order has next to no stiffness against a slow twist, since its couplings are weak there, or cancel. The Monte Carlo's figure then rests on what little holds the order together, and on the shape of the sample that was simulated, so it isn't given as a value. Whether and where the real crystal orders would also depend on quantum fluctuations and on the anisotropy, which is left out.", "The remaining notes are on the crystal's structure and ground state.", "A non-collinear magnetic order, of which none was calculated, is likely to be lower.", "Without a U, the gap in r²SCAN of a compound with moments on an open d shell can be several times too narrow."]}, "run_times": {"this_property": ["r²SCAN single point, 6 runs (30 atoms, spin-polarised): from 10 s (32 k-points) to 36 s (36 k-points) on 16 vCPUs (Intel Xeon), summing to 2.2 min.", "UppASD, classical Heisenberg Monte Carlo temperature scan with the model's ground state (2 spins and 12 couplings per cell, supercells of some thousands of spins): 22 s on 16 vCPUs (Intel Xeon).", "Together these used 42 vCPU-minutes."]}}